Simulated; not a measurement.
{"formula": "C4H8AgNO2S", "space_group": "P2_12_12_1", "property": "band gap under pressure", "method": {"name": "r²SCAN+rVV10, from cells of slightly less and more volume with the shape and atoms relaxed, at 0 K", "program": "dft", "known_error": "In our tests of r²SCAN on nine mostly stiff crystals without moments, the gap's dE/d ln V was on average 1.0 eV from the measured one and its dE/dP 7 meV per GPa, though a soft crystal's error per GPa can be many times that."}, "notes": ["The remaining notes are on the crystal's structure and ground state.", "r²SCAN+rVV10 puts Cu's and Ag's filled d levels too high, so such a compound's gap is typically 0.6 to 1.1 eV too narrow, and can close."], "values": {"gap_slope_with_pressure_meV_per_GPa": null, "gap_slope_with_log_volume_eV": null, "least_direct_gap_slope_with_log_volume_eV": null, "hydrostatic_bulk_modulus_GPa": null}, "structure": {"cell": {"a": 5.01, "b": 5.61, "c": 22.752}, "sites": [["Ag", "4a", -0.0189, 0.1033, 0.3318], ["C", "4a", 0.0313, 0.9169, 0.9579], ["C", "4a", 0.0268, 0.0357, 0.6762], ["C", "4a", 0.1056, 0.3, 0.8425], ["C", "4a", 0.2036, 0.3337, 0.9056], ["O", "4a", 0.0956, 0.6791, 0.7921], ["O", "4a", 0.2389, 0.9339, 0.1552], ["N", "4a", 0.1764, 0.7712, 0.3037], ["H", "4a", 0.0405, 0.3975, 0.9332], ["H", "4a", 0.0831, 0.7673, 0.9863], ["H", "4a", 0.0488, 0.6613, 0.659], ["H", "4a", 0.038, 0.6378, 0.3027], ["H", "4a", 0.0688, 0.3501, 0.5813], ["H", "4a", 0.099, 0.5395, 0.5184], ["H", "4a", 0.134, 0.536, 0.4061], ["H", "4a", 0.2459, 0.2127, 0.7625], ["S", "4a", 0.162, 0.9307, 0.4404]], "relaxed_in": "r²SCAN+rVV10", "starting_structure": "a measured one from the Crystallography Open Database"}, "ground_state": {"method": "r²SCAN+rVV10", "program": "dft", "energy_above_hull_meV_per_atom": 172, "band_gap_eV": 3.75, "magnetic_order": "none"}, "notes_on_the_results": {"notes": ["Under pressure the structure rearranges, with atoms moving by up to 0.15 Å, so the numbers that follow may be far off, and don't count as results. With 2% less and more volume (steps of 0.02 in ln V), and the shape and atoms relaxed, the pressure changes by +0.36 and −0.33 GPa, which is a bulk modulus of 17.3 GPa. Each 1% of volume changes a by 0.26%, b by −0.13% and c by 0.86%. The r²SCAN+rVV10 gap changes by −87 meV when squeezed and by +3 meV when stretched. Those make no single slope. The squeezed side alone gives a dE/d ln V of 4.34 eV and the stretched side 0.16, and neither counts as a result. The least direct gap changes by −18 meV when squeezed and by −2 meV when stretched. Those make no single slope. The squeezed side alone gives a dE/d ln V of 0.92 eV and the stretched side −0.10, and neither counts as a result."]}, "run_times": {"this_property": ["r²SCAN+rVV10 relaxation in a fixed cell, 8 runs (68 atoms, 60 k-points): from 49 s (1 step) to 4.3 min (9 steps) on 16 vCPUs (Intel Xeon), summing to 23 min.", "r²SCAN+rVV10 single point with band energies, 3 runs (68 atoms, 18 k-points): from 27 s (bands at 38 k-points) to 57 s (bands at 32 k-points) on 16 vCPUs, summing to 2.2 min.", "Together these used 6.8 vCPU-hours."]}}